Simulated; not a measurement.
{"step": "cyclo[CH(SiCl2)CHCHCHCH]* → cyclo[CH(SiCl)CHCHCHCH]* + Cl*", "face": "PtSi(011)", "about": "Part of a network of reactions for the thermal atomic layer deposition of PtSi on itself. The slab was cut from the crystal at rev-vdW-DF2's lattice (a = 5.657, b = 3.626, c = 5.967 Å), and is 8.2 Å thick, with its lowest 50% of atoms held and Si outermost. In rev-vdW-DF2 it had the lowest surface energy of 37 endings of 9 low-index faces that aren't polar, each in its smallest cell, at chemical potentials midway between those of the film's equilibria with its two neighbouring solids. In rev-vdW-DF2's tests of this slab with Cl, CO and an adatom, a finer k-mesh than the energies' moved an energy of adsorption by up to 0.02 eV (1.4%), and more held layers by 0.11 eV (9.7%), where the percentages are of those energies' mean size.", "method": "Plane-wave PAW DFT in our DFT code. rev-vdW-DF2 made the structures and vibrations, from starts that learned potentials proposed, and r²SCAN+rVV10, optB88-vdW and RPBE are single points on those structures. optB88-vdW is close kin to rev-vdW-DF2, so their agreement shows little, and RPBE has no dispersion, so it binds large fragments too weakly. A star marks what is adsorbed. Each fragment is alone in its cell on a clean face, where a film that grows is crowded and rough. Energies are electronic, with no zero-point energy unless they say so. The slab is Pt48Si48, with its lowest 48 atoms held, in a cell of 1.58 nm² by 25 Å, with a dipole correction. Its k-mesh is 2×2 shifted for structures and 2×2 shifted for energies, which are extrapolated from a Gaussian smearing of 0.2 eV. Each energy had a search for lower electronic states. rev-vdW-DF2's also tested for a magnet, and the other methods have spin only where it found one. Wavenumbers are with the slab held still, so by the reduced mass the stretch of a bond to one of its atoms is too low, by up to about half where that atom is much the lighter. Reactants and products are each at their lowest found, and apart, from runs that aren't among those timed here. Atoms count as bonded within 1.22 times the sum of their covalent radii plus 0.1 Å, and hollows of different stacking aren't told apart.", "search": "The learned potential PET-MAD began 18 scans and 40 guesses with the bonds half made, and refined the lowest, which it also tried at 24 other places. Another learned potential climbed from 32 copies of the lowest tops. DFT tried 4 of the lowest paths, and a lower one may exist. Moves between sites and conformers are taken to be faster than the step. One calculator jumped between all these structures, which is the likely cause of any warning on its trajectory's energy.", "known_errors": ["Against 15 barriers of small molecules on Ru, Rh, Ir and NiAl, derived from measurements (three are those of functionals that match molecular beams, one of them RPBE), the mean absolute error was 0.41 eV (46% of the mean size) in rev-vdW-DF2, 0.50 (55%) in r²SCAN+rVV10, 0.35 (39%) in optB88-vdW and 0.16 (18%) in RPBE. On average rev-vdW-DF2 put the 7 from the gas 0.56 eV (77%) too low, the 5 splittings on the surface 0.29 eV (31%) too low and the 3 recombinations 0.28 eV (22%) too high. In rev-vdW-DF2, 29 differences between them of over 0.2 eV (0.87 on average) were 58% off, and 86% had the right sign. So rev-vdW-DF2 missed our pass mark (0.2 eV and 25%, with differences under 50% off and 85% right in sign). RPBE met it. Trends between faces are barely tested. No measured case had a halogen, a precursor or a large ligand, or was on Mo or a silicide.", "A random 162 steps were searched again on PET-MAD alone, about three times as hard and from another seed. In rev-vdW-DF2 its top was over 0.1 eV lower (about 14% of a typical barrier) in 24, and that much higher in 11. Only 10 of the lower ones were converged saddles that lead to the products, and those were at most 0.5 eV lower.", "As a test of the program alone, VASP made r²SCAN+rVV10 single points on the same structures for 1099 steps of smaller fragments without spin. Its barriers differed from our DFT code's by a mean 0.004 eV (0.6% of their mean size), and by at most 0.03."], "outcome": "The top is a saddle that was converged on DFT's forces, with a negative curvature along its mode. DFT relaxations from its two sides gave the structures before and after it. Those could stop at 0.05 eV/Å, so either may be a shelf and no true minimum.", "top_above_the_reactants_eV": {"rev-vdW-DF2": 0.49, "r²SCAN+rVV10": 0.49, "optB88-vdW": 0.52, "RPBE": 0.27, "range": "0.25 eV, 56% of their mean size (0.03 eV without RPBE)"}, "reaction_energy_eV": {"rev-vdW-DF2": -0.21, "r²SCAN+rVV10": -0.3, "optB88-vdW": -0.17, "RPBE": -0.45, "range": "0.28 eV, 99% of their mean size (0.13 eV without RPBE)", "signs": "agree"}, "rates": {"about": "By transition-state theory, at kT/h over the highest in free energy of the top and the two sides, with no tunnelling, diffusion or count of equivalent paths. Where two fragments meet, a constant is per site, and is to be multiplied by both coverages. The adsorbate's atoms vibrate harmonically on a rigid slab, with imaginary modes and those under 50 cm⁻¹ raised to that, which understates the entropy of what is loosely bound.", "°C": [200, 300, 400], "forward": {"rev-vdW-DF2_zero_point_change_to_the_top_eV": -0.04, "rev-vdW-DF2_prefactor_over_the_top_at_300_°C_per_s": "8.9e+12", "log10_rate_constant_per_s": {"rev-vdW-DF2": [8.1, 9.0, 9.6], "r²SCAN+rVV10": [8.1, 9.0, 9.6], "optB88-vdW": [7.8, 8.7, 9.4], "RPBE": [10.5, 10.9, 11.3], "range": [2.7, 2.2, 1.9], "range_without_RPBE": [0.3, 0.3, 0.2]}}, "backward": {"rev-vdW-DF2_zero_point_change_to_the_top_eV": -0.02, "rev-vdW-DF2_prefactor_over_the_top_at_300_°C_per_s": "5.1e+12", "log10_rate_constant_per_s": {"rev-vdW-DF2": [5.4, 6.7, 7.6], "r²SCAN+rVV10": [4.5, 5.9, 7.0], "optB88-vdW": [5.4, 6.7, 7.6], "RPBE": [5.2, 6.5, 7.5], "range": [0.9, 0.8, 0.6], "range_without_RPBE": [0.9, 0.8, 0.6]}}}, "in_rev-vdW-DF2": {"apart": {"cyclo[CH(SiCl2)CHCHCHCH]*": "Si to 1 Pt; C to 1 Si (×2)", "Cl*": "Cl to 1 Si", "cyclo[CH(SiCl)CHCHCHCH]*": "Si to 1 Pt and 1 Si; C to 1 Si (×2)"}, "along_the_path": {"before": {"eV_against_the_top_on_the_structures_mesh": -0.08, "parting_Si2–Cl3_Å": 2.35, "bonded": "Si to 1 Pt; Cl to 1 Si; C to 1 Si (×2)"}, "top": {"eV_against_the_top_on_the_structures_mesh": 0.0, "parting_Si2–Cl3_Å": 2.94, "bonded": "Si to 1 Pt; Cl to 1 Si; C to 1 Si (×2)"}, "after": {"eV_against_the_top_on_the_structures_mesh": -0.69, "parting_Si2–Cl3_Å": 4.07, "bonded": "Si to 2 Pt and 1 Si; Cl to 1 Si; C to 1 Si (×2)"}}, "at_the_top": {"bonds_to_the_slab_Å": {"Si2–Pt(s)": [2.31], "Cl3–Si(s)": [2.15], "C6–Si(s)": [1.97], "C8–Si(s)": [1.97]}, "own_bonds_Å": {"Cl1–Si2": 2.07, "Si2–C4": 1.91, "C4–C6": 1.56, "C6–C8": 1.59, "C8–C10": 1.49, "C4–C12": 1.51, "C10–C12": 1.34}, "bader_charge_e": -1.22, "bader_charges_e": {"Cl1": -0.73, "Si2": 1.89, "Cl3": -0.72, "C4": -0.64, "C6": -0.57, "C8": -0.56, "C10": -0.03, "C12": -0.06}, "work_function_eV": {"clean": 5.07, "with_it": 4.58}, "d_band_centre_of_the_bonded_atoms_when_clean_eV": -3.52, "largest_move_of_a_slab_atom_Å": 0.24, "wavenumbers_cm-1": "88i 60 71 83 103 117 148 180 213 262 295 336 372 472 539 617 651 725 729 758 832 898 929 986 999 1022 1046 1085 1107 1135 1199 1215 1315 1589 2902 2906 2966 3083 3108", "structure_Å": "Cl1 0.00 0.00 2.65; Si2 -1.67 0.07 1.43; Cl3 -1.72 2.94 2.13; C4 -3.12 -0.59 2.49; H5 -3.11 0.02 3.41; C6 -4.50 -0.56 1.77; H7 -5.21 0.05 2.34; C8 -5.00 -2.07 1.75; H9 -5.94 -2.17 2.33; C10 -3.88 -2.83 2.38; H11 -3.90 -3.91 2.48; C12 -2.86 -2.05 2.77; H13 -1.94 -2.40 3.24; Pt(s) -2.06 0.73 -0.75; Si(s) -1.89 3.08 -0.01; Si(s) -4.42 0.24 -0.04; Si(s) -5.48 -2.74 -0.03"}}, "run_times": ["a search for a fragment's poses with the learned potential PET-MAD (109 atoms): 673 s on 16 vCPUs (AMD EPYC).", "a search for a step's saddles with the learned potential PET-MAD (109 atoms): 508 s on 16 vCPUs (AMD EPYC).", "rev-vdW-DF2 search for a saddle and its ends in our DFT code, with the learned potential PET-MAD choosing the steps, 2 runs (109 atoms): 680 to 821 s each on 16 vCPUs (AMD EPYC, Intel Xeon).", "rev-vdW-DF2 relaxation of a slab in our DFT code (96 atoms): 43 s on 16 vCPUs (AMD EPYC).", "rev-vdW-DF2 single point on a slab in our DFT code, with a search for lower electronic states, 3 runs (96 to 109 atoms): 25 to 295 s each on 16 vCPUs (AMD EPYC).", "r²SCAN+rVV10 single point on a slab in our DFT code, with a search for lower electronic states, 2 runs (96 to 109 atoms): 137 to 770 s each on 16 vCPUs (AMD EPYC, Intel Xeon).", "optB88-vdW single point on a slab in our DFT code, with a search for lower electronic states, 2 runs (96 to 109 atoms): 42 to 49 s each on 16 vCPUs (AMD EPYC).", "RPBE single point on a slab in our DFT code, with a search for lower electronic states, 2 runs (96 to 109 atoms): 25 to 33 s each on 16 vCPUs (AMD EPYC).", "searches for saddles and their ends with a learned potential, and not DFT (109 atoms): 7 s on one shared H100.", "rev-vdW-DF2 force constants of an adsorbate by finite differences in our DFT code, 3 runs (109 atoms): 579 to 1,276 s each on 16 vCPUs (AMD EPYC, Intel Xeon)."]}